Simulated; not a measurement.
{"formula": "Fr2NpS3", "space_group": "C2/c", "property": "Bader charges", "method": {"name": "r²SCAN+rVV10, with Bader's analysis of the density", "program": "our DFT code", "known_error": "In our tests on over 100 crystals, our DFT code's and VASP's mean charges of an element differed by 0.01 e in the median, and by about 0.3 e at most, in perchlorates, where our DFT code's match a calculation with all the electrons."}, "notes": ["A Bader charge is not an oxidation state: in a salt it's usually smaller, and in an alloy it also counts how the atoms share the space.", "Our own script averages the atoms' charges, and gives any maximum of the density on a bond between two like atoms of a non-metal or metalloid to those atoms.", "The values leave out spin–orbit coupling.", "The remaining notes are on the crystal's structure and ground state.", "Nearly all the compounds of Fr from which the hull is built are copies of like elements' compounds, so a missing competing phase is likelier than usual.", "A partly filled 5f shell has several states in r²SCAN, and a calculation can end in one that is up to 0.1 eV per atom above the lowest, with another gap and another ranking of the magnetic orders. An order of the 5f electrons can distort a crystal far more here than it really does: in our tests it strained a cubic one by 3.5%.", "The ground state's moments on neptunium are the spins alone, without the orbital moments that spin–orbit coupling brings. The real moments on neptunium, and their order, may be quite different, or they may vanish.", "r²SCAN puts the filled 5f levels of neptunium too high and the empty ones too low, so the real gap may be much wider than r²SCAN's.", "r²SCAN+rVV10 can choose the wrong magnetic order, or give one to a crystal that really has none."], "caution": "The crystal's structure or ground state is in some doubt; see the notes after the results.", "values": {"mean_charges_e": {"Fr": 0.82, "Np": 1.94, "S": -1.19}, "mean_basin_volumes_Å3": {"Fr": 45.1, "Np": 21.8, "S": 37.4}}, "structure": {"cell": {"a": 13.064, "b": 9.413, "c": 7.292, "beta": 92.27}, "sites": [["Fr", "8f", 0.157, 0.1573, 0.2237], ["Np", "4e", 0, 0.5852, 0.25], ["S", "4e", 0, 0.8517, 0.25], ["S", "8f", 0.1337, 0.4769, 0.4968]], "relaxed_in": "r²SCAN+rVV10", "starting_structure": "a guess, made by putting other elements into another crystal's structure, with its cell estimated from like compounds, by learned potentials and a fit to DFT's volumes"}, "ground_state": {"method": "r²SCAN+rVV10", "program": "our DFT code", "energy_above_hull_meV_per_atom": 0, "magnetic_order": "ferromagnetic", "kind_of_order_is_decided_in_this_method": false}, "notes_on_the_results": {"notes": ["The remaining notes are on the crystal's structure and ground state.", "The crystal's relaxation began in space group Cmcm with 12 atoms in the primitive cell, and didn't keep that symmetry.", "The magnetic order is undecided, since an order that lay near or below parallel spins in rougher runs has no final run on this structure.", "The gap depends on the magnetic order: on the k-points of the final runs in r²SCAN+rVV10, an order with opposed spins at +9.5 meV per Np has a gap about 0.4 eV wider than the given order's."]}, "run_times": {"this_property": ["Our DFT code, r²SCAN+rVV10 single point with Bader charges (24 atoms, 60 k-points, spin-polarised): 4.7 min on 16 vCPUs (Intel Xeon)."]}}